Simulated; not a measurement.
{"formula": "Na2Ti2Sb2O", "space_group": "I4/mmm", "property": "altermagnetism and spin splitting", "method": {"name": "r²SCAN", "program": "dft", "known_error": "Its classing of a given order agreed with a second analysis for all 137 antiferromagnets in our tests, so it is as sure as the calculated order and structure."}, "notes": ["These values belong to the calculated collinear order, which may well not be the real one, and another order would have others.", "In the calculated order, spins are opposed in half of the Ti–Ti pairs at 2.94 Å and in half at 4.16 Å. The real crystal's pattern can be another.", "The values leave out spin–orbit coupling.", "The remaining notes are on the crystal's structure and ground state.", "r²SCAN can give a metal moments that are too large, or that the real one lacks, and can choose the wrong order."], "caution": "The crystal's structure or ground state is in some doubt; see the notes after the results.", "structure": {"cell": {"a": 4.163, "c": 16.538}, "sites": [["Na", "4e", 0, 0, 0.1811], ["Ti", "4c", 0, 0.5, 0], ["Sb", "4e", 0, 0, 0.3786], ["O", "2a", 0, 0, 0]], "relaxed_in": "r²SCAN", "starting_structure": "a measured one from the Crystallography Open Database"}, "values": {"is_altermagnet": false, "largest_spin_moment_within_a_sphere_μB": 0.57, "best_other_order_less_best_altermagnet_meV_per_magnetic_atom": null}, "ground_state": {"method": "r²SCAN", "program": "dft", "energy_above_hull_meV_per_atom": 0, "magnetic_order": "antiferromagnetic"}, "notes_on_the_results": {"notes": ["It isn't an altermagnet, since a translation takes one spin's atoms to the other's, which makes the two spins' bands the same at every k-point.", "The remaining notes are on the crystal's structure and ground state.", "In its magnetic order, a distortion strains the crystal by up to 0.9% and shifts atoms by up to 0.06 Å, which is averaged out in the structure that is given. Before that averaging, half of Ti has 2 O at 2.05 and 2.08 Å and half has 2 O at 2.10 Å.", "The ground state's bands, in r²SCAN, touch or overlap only slightly, and that functional can close a real gap.", "The search for the ground state also went on from the structure and moments of another calculation of this crystal, which had ended lower than its usual starts, and whose times aren't counted here. That calculation began from its own structure, in space group I4/mmm, which may have been a measured one."]}}